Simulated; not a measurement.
{"formula": "Ag3RuF7", "space_group": "Cm", "property": "refractive index and optical absorption", "method": {"name": "r²SCAN by independent particles, moved to HSE06's gap, without excitons, local fields, phonons or spin–orbit coupling", "program": "dft"}, "notes": ["If this gap lies between the filled and the empty d levels of Ru, excitations within that shell can absorb light far below it.", "The onsets share the error of HSE06's gap. In our tests on 13 compounds of Ru, Rh or Os without moments, to which it gave under 2.3 eV, HSE06's gap was always wider than the measured one, by 0.35 eV on average.", "Coordinates of k are in the reciprocal axes of the conventional cell.", "The remaining notes are on the crystal's structure and ground state.", "r²SCAN puts Cu's and Ag's filled d levels too high, so such a compound's gap is typically 1 to 2 eV too narrow, and can close."], "caution": "Some of these results are doubtful; see the notes after them.", "values": {"refractive_index_at_long_wavelengths": 1.91, "electronic_permittivity": 3.65, "refractive_index_at_589_nm": 2.01, "refractive_index_at_589_nm_by_polarisation": {"at 29° from a": 1.97, "along b": 1.97, "at 60° from c": 2.1}, "birefringence_at_long_wavelengths": 0.083, "birefringence_at_589_nm": 0.132, "abbe_number": null, "onset_of_direct_absorption_at_1_per_μm_eV": 2.61, "onset_above_band_gap_eV": 0.02, "onset_of_direct_absorption_at_10_per_μm_eV": 3.51, "direct_absorption_at_589_nm_per_μm": 0, "efficiency_of_an_ideal_solar_cell_0.5_μm_thick_by_direct_absorption_percent": 9.4}, "structure": {"cell": {"a": 7.731, "b": 7.372, "c": 6.245, "beta": 121.63}, "sites": [["Ag", "2a", 0, 0, 0], ["Ag", "4b", 0.002, 0.2347, 0.4359], ["Ru", "2a", 0.4604, 0, 0.923], ["F", "2a", 0.1583, 0, 0.7362], ["F", "2a", 0.3723, 0, 0.1783], ["F", "2a", 0.6384, 0, 0.7887], ["F", "4b", 0.1398, 0.3135, 0.1646], ["F", "4b", 0.3644, 0.2241, 0.7075]], "relaxed_in": "r²SCAN", "starting_structure": "a calculated one from the Alexandria database"}, "ground_state": {"method": "r²SCAN", "program": "dft", "energy_above_hull_meV_per_atom": 74, "magnetic_order": "none"}, "notes_on_the_results": {"notes": ["The shift to HSE06's gap, of 1.63 eV, is probably set by d or f levels. It would then be false for the other transitions, and this spectrum far from the real one.", "Every transition is moved up by 1.63 eV, which makes the least direct gap 2.59 eV, as in HSE06. That is also its band gap.", "The transition across r²SCAN's least direct gap, at the zone-boundary point k = (1, 0, −0.5), is weak: its Kane energy 2|p|²/m is 0.06 eV, as a mean over polarisations. That is summed over the 2 transitions within about 0.03 eV of the lowest. No transition at that point up to 3.0 eV higher has a mean Kane energy of 1 eV.", "Some polarisation reaches 1 per μm at 2.59 eV, and at 2.72 eV all of them do, a spread of 0.13 eV. The first polarisation lies nearly perpendicular to the ab plane and the last at 6° from a, 88° apart.", "Up to 10 eV, the mean ε₂, smoothed by 0.1 eV, has 5 peaks, of which the lowest in energy and the most prominent are 0.77 at 2.9 eV, 3.4 at 3.7 eV, 2.9 at 5.1 eV and 4.1 at 9.6 eV.", "The mean index rises by 0.1499 from 656 to 486 nm, for an Abbe number of 6.8, which doesn't count, since the crystal absorbs at or near those wavelengths.", "Sunlight (AM1.5G) offers 5.2 mA/cm² above the band gap of 2.59 eV, of which a film 500 nm thick on a mirror, with no reflection at its front, absorbs 4.4. With only the radiative loss of a perfect absorber with that gap, a film's efficiency would be 9.4%. That is as uncertain as the absorption near the edge.", "The shift exceeds the gap that it corrects, so the strength of the absorption near the edge is uncertain."], "on_the_method": {"known_error": "In our test on pyrite, in which so large a shift was set by d levels, this method put the edge of absorption over 1 eV too high."}}, "run_times": {"this_property": ["HSE06 single point with band energies (11 atoms, 100 k-points, bands at 4 k-points): 33 s on 16 vCPUs (AMD EPYC).", "r²SCAN single point with independent-particle optics (11 atoms, 245 k-points, 100 bands, k·p interpolation between the k-points): 1.7 min on 4 vCPUs (AMD EPYC).", "r²SCAN single point with independent-particle optics (11 atoms, 245 k-points, 1 k-point for the optics, 20 empty bands): 38 s on 4 vCPUs (AMD EPYC).", "Together these used 18 vCPU-minutes."]}}